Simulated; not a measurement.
{"material": "amorphous Hf₅₇La₄₃ oxynitride with 39% N", "nominal_atomic_percent": {"Hf": 22.86, "La": 17.24, "N": 23.36, "O": 36.54}, "how_its_cells_were_made": "The learned potential PET-MAD-S 1.6 cooled 6 melts of about 100 atoms (starting temperature 4500 K) at 98 to 99 K/ps, with its pressure corrected to DFT's, to 45% of their starting temperature, and then to 300 K in a few ps. VASP, in r²SCAN+rVV10 without spin, then relaxed each glass's atoms and volume at 0 K. Springs kept the hot anions from pairing. So fast a quench leaves more disorder than a real glass has, and the composition may really crystallise or unmix.", "cell": "Number 4 of 6. One cell's values scatter about the glass's.", "atoms_in_the_cell": {"Hf": 23, "La": 17, "N": 23, "O": 37}, "structure": {"method": "A learned potential's quench, last relaxed in r²SCAN+rVV10 by our DFT code.", "cubic_cell_side_angstrom": 11.483, "positions_angstrom": {"Hf": [[8.47, 2.69, 5.79], [10.14, 5.79, 8.71], [7.14, 8.85, 7.15], [7.23, 5.55, 0.27], [2.56, 3.49, 3.05], [10.3, 1.93, 3.18], [8.04, 0.38, 9.37], [6.79, 0.47, 2.96], [1.36, 7.76, 10.38], [4.42, 7.14, 1.73], [9.57, 11.26, 6.53], [8.01, 5.96, 6.52], [6.43, 0.24, 6.0], [9.49, 8.94, 9.23], [0.77, 0.31, 4.73], [4.68, 11.29, 8.88], [2.57, 6.32, 4.16], [3.5, 9.97, 0.09], [1.24, 8.67, 1.93], [3.72, 10.08, 3.27], [10.06, 7.08, 0.27], [5.02, 5.61, 6.61], [9.1, 5.34, 2.8]], "La": [[6.55, 3.29, 8.48], [7.3, 8.18, 3.79], [0.9, 4.62, 0.25], [1.98, 5.35, 7.95], [10.94, 8.03, 5.36], [1.18, 0.96, 0.85], [3.12, 9.15, 6.67], [8.36, 2.42, 0.46], [4.6, 7.11, 9.69], [1.05, 10.89, 9.02], [6.86, 9.39, 0.02], [4.61, 2.29, 11.4], [9.75, 10.36, 1.68], [5.82, 4.05, 3.6], [11.4, 4.14, 5.52], [3.41, 2.48, 6.28], [10.85, 2.49, 8.61]], "N": [[8.02, 1.15, 7.17], [5.84, 6.98, 0.19], [7.01, 1.7, 4.59], [2.49, 2.88, 1.14], [0.61, 7.14, 0.72], [9.23, 8.9, 11.29], [6.09, 1.03, 9.73], [8.84, 7.55, 7.7], [7.58, 4.36, 1.95], [10.01, 10.85, 8.52], [11.44, 4.49, 9.54], [3.73, 4.96, 5.09], [8.04, 10.06, 5.8], [4.82, 9.54, 10.0], [10.33, 1.51, 5.47], [2.52, 10.65, 1.86], [9.16, 4.23, 7.21], [11.07, 8.69, 3.04], [2.98, 8.13, 3.12], [6.48, 7.35, 5.95], [11.4, 0.23, 2.98], [10.93, 7.47, 9.7], [4.24, 4.1, 7.8]], "O": [[1.13, 5.05, 3.64], [3.16, 7.96, 0.17], [1.94, 8.68, 8.61], [5.74, 6.7, 3.14], [2.56, 10.8, 4.82], [9.5, 3.68, 4.08], [11.32, 6.0, 6.99], [1.31, 9.75, 11.2], [4.09, 2.52, 3.76], [8.71, 1.05, 2.47], [8.39, 0.09, 11.32], [2.89, 11.34, 7.76], [6.07, 1.58, 1.53], [10.38, 5.22, 1.37], [4.94, 9.45, 1.58], [5.46, 10.11, 7.19], [1.28, 3.17, 7.11], [7.55, 9.71, 9.1], [8.83, 5.82, 10.54], [6.57, 5.67, 8.1], [11.4, 10.36, 5.98], [6.37, 3.93, 10.85], [8.41, 6.97, 1.72], [6.79, 4.33, 5.73], [3.48, 5.39, 2.27], [7.58, 10.12, 2.37], [8.74, 2.27, 9.67], [3.37, 0.34, 10.58], [0.49, 1.28, 10.18], [1.3, 2.33, 4.24], [5.5, 10.85, 4.18], [1.7, 7.42, 5.58], [5.17, 1.28, 7.12], [8.99, 6.45, 4.64], [3.89, 7.01, 7.43], [2.42, 6.03, 10.09], [10.78, 2.53, 1.36]]}}, "density": {"method": "The volume that VASP's r²SCAN+rVV10 gave after the learned potential's quench.", "known_error": "It was 4% from the measured density (root mean square) in 45 oxide glasses and dense films.", "g_per_cm3": 8.09}, "thermal_conductivity": {"method": "Calculated by the harmonic theory of Allen and Feldman, in r²SCAN+rVV10 without spin, by our plane-wave PAW DFT code. That relaxed the cell's atoms again at its volume, to 0.003 eV/Å, and found its force constants by perturbation theory, at 500 eV and Γ. They were interpolated to 4×4×4 wavevectors, with the long-ranged forces of the Born charges. A mode's diffusivity sums its couplings to the others by the heat flux, and we gave that sum's delta function a Gaussian's standard deviation of 0.94 meV, which is four spacings of the lower half of the modes. The modes have Bose–Einstein statistics, and the structure is frozen at every temperature. Anharmonicity, the long free paths of sound waves, any electrons' heat and a film's interfaces are left out.", "known_error": "It usually reads low, and it failed its check on films. For about 55 bulk oxide glasses at room temperature, it gave a median 0.8 of the measured value, and 0.65 to 1.1 for eight in ten. About a quarter of those were measured as diffusivities, which we multiplied by our own heat capacities. For 19 oxide and nitride films the median was 0.8 too, but that range was 0.5 to 1.6, and it predicted the changes between one laboratory's films no better than assuming none. In–Zn and In–Ga–Zn oxides read 0.45 to 0.75, and no oxide of Hf or Zr could be checked. Other temperatures are nearly unchecked, and the cold values can be much lower still, as Si₃N₄'s was at 100 K.", "at_300_k_w_per_m_k": 0.732, "along_x_y_and_z_at_300_k_w_per_m_k": [0.763, 0.694, 0.738], "by_temperature_w_per_m_k": {"100 K": 0.401, "150 K": 0.528, "200 K": 0.621, "250 K": 0.686, "300 K": 0.732, "400 K": 0.787, "500 K": 0.817, "600 K": 0.835}}, "dielectric_response": {"method": "Perturbation theory in r²SCAN+rVV10 by our DFT code, on a shifted 2×2×2 mesh, with the ions' part from the harmonic modes at Γ. One soft mode can dominate that part in a cell.", "known_error": "These weren't themselves checked against measurements. In 356 oxide cells both constants were a median 2% above those of a method in VASP, whose static constant erred by about 25% against measured oxides. That one was 1.6 to 1.8 times too high for five of nine films with much La or Zr, and only 0.4 to 0.6 of the four highest measured constants, those of Nb₂O₅, SrTa₂O₆, LaLuO₃ and a bismuth borate.", "electronic_dielectric_constant": 5.39, "static_dielectric_constant": 26.1, "mean_born_charges_e": {"Hf": 4.49, "La": 4.22, "N": -3.28, "O": -2.69}}, "run_times": ["r²SCAN+rVV10 relaxation, perturbation theory with a field and Allen–Feldman sums in our DFT code (100 atoms): 809 s on 16 vCPUs (AMD EPYC)."]}